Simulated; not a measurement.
{"property": "capture of carriers at a defect's level", "host": "SiGe, ordered as zinc blende (the real alloy is random)", "formula": "SiGe", "space_group": "F-43m", "defect": "Cd on a site of Si", "symbol": "Cd_Si", "level": "(-1/-2)", "series": ["Capture at the levels of Cd_Si in SiGe, ordered as zinc blende (the real alloy is random)", "Capture at the (-1/-2) level of Cd_Si in SiGe, ordered as zinc blende (the real alloy is random), alone and with a neighbouring defect", "Capture at the (-1/-2) level of defects on a site of Si in SiGe, ordered as zinc blende (the real alloy is random)", "Capture at the (-1/-2) level of Cd on a group-IV site, in several hosts"], "method": "Every value is calculated by DFT, and not measured, in our plane-wave PAW DFT code. Each is under its method's name: the screened hybrid HSE06; DD-r²SCAN, which is r²SCAN with a share of 1/ε∞ = 0.081 of unscreened exact exchange; the middle-range hybrid HISS; or plain r²SCAN, whose gap is too narrow. The cell has 216 sites, on r²SCAN's lattice, with a shifted 2×2×2 k-mesh and smooth cutoffs centred on 360 eV (HSE06 and HISS) and 390 eV (DD-r²SCAN and r²SCAN). The defect's runs and the band edges take large frozen cores for Ge. Each charge's start came from a search of many sites, shapes and spins in r²SCAN and HSE06. HSE06 relaxed those starts. To find two states that a downhill path joins, one charge's structure is then given the other charge and relaxed. Each method relaxed both states at those spins, and followed each along the line through the minima, with closed shells kept unpolarised. Lower electronic states were searched for at both minima's structures, and not at the other points. The points take a looser SCF tolerance than the default, which moved a test's energy by under 0.2 meV. Where the carrier leaves its orbital on the defect, the difference of the two curves is extended as a straight line. Levels have Kumagai and Oba's correction (Phys. Rev. B 89, 195205), and count from that method's own band edges. Cross-sections follow Alkauskas, Yan and Van de Walle (Phys. Rev. B 90, 075202), on each method's anharmonic curves. All take HSE06's electron–phonon coupling with the bands within 26 meV of the edge, uncorrected for the cell's charge, and a point charge's Sommerfeld factor at HSE06's harmonic mean mass. That analysis is by our own code. There is no spin–orbit coupling, dispersion term, vibrational entropy or narrowing of the gap by vibrations.", "lab_check": {"result": "This kind missed most of the marks that were set before it was compared with measurements. Only its levels passed. The figures are HSE06's, mostly for Si, Ge and GaN, and no gate oxide or silicon nitride was checked.", "levels": "Passed in HSE06 and DD-r²SCAN, and missed in the other two. 55 of 57 were found, and missed by 0.13 eV on average (10% of the gap), and by up to 0.67. DD-r²SCAN's missed by 0.13, HISS's by 0.18 and r²SCAN's by 0.28. Differences within a host missed by 0.14 eV, which is 90% of their mean size, though those over 0.2 eV had the right sign in 93% of pairs. The only three in oxides (Ga₂O₃ and ZnO) were all about 0.4 eV too shallow (34 to 71% of their depth). HSE06's gaps of GaN and AlN are 8% too narrow, and the other hybrids' 5 to 16% too wide. Oxides' gaps may be further off.", "relaxation_energies": "Missed. 20 were too large by 0.17 eV on average (53% of the measured mean), as an offset and not a factor, and the other hybrids' were larger still. In GaN about 0.07 eV of that comes from how the measured ones are defined. Changes within a host were good to 28%, and those over 0.1 eV had the right sign in 96% of pairs. Ten phonon energies were 37% too low, largely as they leave out the ions beyond the cell.", "light": "Missed. All 16 energies were too low, by 0.45 eV on average (17%; DD-r²SCAN's missed by 12% and HISS's by 11%) and by up to 1.3 in ZnO, though changes over 0.2 eV within a host all had the right sign. Ten widths in GaN were within 11% on average, but their order was unreliable.", "cross_sections": "Missed badly. 30 of 44 got a value. The 16 that release under three times their relaxation energy were off by a median factor of 10, and by up to 10⁵. The other 14 were off by a median factor of about 6,000, and by up to 10¹⁰ or more, nearly all too low, as were all 7 at attractive centres.", "barriers": "Missed. The cross-sections' own had a value for only 11, which missed by 0.02 eV on average, or as much as their size. Of the 16 classical barriers on the curves, 8 were under 0.1 eV, and the rest were 0.12 to 2.3 eV. So a high barrier or a small cross-section here doesn't show that the real capture is slow."}, "known_error": "A random sample, of 69 levels of 25 defects, was repeated in HSE06 in a cell about twice as large, at one k-point. In gaps over 2 eV the levels moved by 0.3% of the gap on average, the relaxation energies by 1.5% of their mean and the barriers by 5% of theirs. In narrower gaps those were 1.3%, 7% and 27%, the last mostly in a few cases. Cross-sections typically moved under twofold, but at worst by over 10⁵ (in Ge). By the later, fuller set of those repeats, about one in nine distances between the minima, and one in seven Huang–Rhys factors, moved by 10% or more. Searching 26 crossings in all coordinates changed their barriers by about 20% of their mean, and lowered 5 by over 0.1 eV. In a small cell, VASP's HSE06 repeated 172 sums of the two relaxation energies to 0.3% of their mean in the wider gaps, and to 0.5% in the narrower. In one more it ended in another electronic state, and was 55% higher. A barrier that rests on an extended curve is rough. Searching 47 defects again, with three times the random moves, found a state that was over 0.1 eV lower at 5 of their 154 stable charges (3%), all in oxides.", "definitions": "Q is the mass-weighted distance along the straight line from the higher charge's minimum (x = 0) to the lower's (x = 1). A charge's relaxation energy is its energy at the other's structure above its own minimum. Its phonon energy is from the cell's curvature along Q about that minimum, and its Huang–Rhys factor counts the phonons in its relaxation. A barrier on the curves is the least classical energy at which the two states meet, with the carrier at its band's edge. Tunnelling or a crossing off the line can make a real activation energy far lower, and a repulsive centre's field adds to it. Marcus's is (released − λ)²/4λ, for the mean relaxation energy λ, where the two are within twofold. A capture is inverted if it releases more than the final charge's relaxation energy. Light's energies are vertical ones, between the level and that band's edge. They're given where they lie in the gap and both charges keep the carrier on the defect, and don't show that it glows. A width is at half height, for a Gaussian. It takes one vibration along the line for all those in the cell, and so is narrower than they would give wherever soft and stiff ones both take part. A cross-section is for direct capture by many phonons alone, into one final structure, and is the coefficient over √(3kT/m), with the density-of-states mass. It leaves out capture through excited or hydrogen-like states, other vibrations, Auger capture and light, so a real one can be far larger. The carrier is taken to be in its band, though many oxides trap holes by themselves. A host's atom between the sites, with an empty site beside it, has sometimes just swung aside by about 1 Å, with its bonds whole. A small v is a vacancy.", "notes_with_values_in_HSE06_unless_they_name_another_method": ["Some of these results are doubtful; see the notes after them."], "band_gap_eV": {"HSE06": 1.09, "DD-r²SCAN": 1.1, "HISS": 1.35, "r²SCAN": 0.77}, "level_above_valence_band_eV": {"HSE06": 0.55, "DD-r²SCAN": 0.55, "HISS": 0.7, "r²SCAN": 0.42}, "distance_between_the_minima_u½Å": {"HSE06": 1.76, "DD-r²SCAN": 1.67, "HISS": 1.83, "r²SCAN": 0.98}, "longest_move_of_an_atom_Å": {"HSE06": 0.09, "DD-r²SCAN": 0.08, "HISS": 0.1, "r²SCAN": 0.04}, "states": [{"charge": -1, "net_spin_μB": 1, "structure_in_HSE06": "One Cd lies on a 4-fold site of Si, with 4 Ge at 2.52 to 2.65 Å.", "relaxation_is_a_rough_one_from_an_extended_curve_in": "r²SCAN", "relaxation_energy_eV": {"HSE06": 0.09, "DD-r²SCAN": 0.08, "HISS": 0.15, "r²SCAN": 0.04}, "phonon_energy_meV": {"HSE06": 18, "DD-r²SCAN": 18, "HISS": 19, "r²SCAN": 20}, "Huang_Rhys_factor": {"HSE06": 5.2, "DD-r²SCAN": 4.3, "HISS": 8.0, "r²SCAN": 2.1}}, {"charge": -2, "net_spin_μB": 0, "structure_in_HSE06": "One Cd lies on a 4-fold site of Si, with 4 Ge at 2.51 to 2.52 Å.", "relaxation_energy_eV": {"HSE06": 0.14, "DD-r²SCAN": 0.13, "HISS": 0.18, "r²SCAN": 0.05}, "phonon_energy_meV": {"HSE06": 20, "DD-r²SCAN": 21, "HISS": 22, "r²SCAN": 21}, "Huang_Rhys_factor": {"HSE06": 7.1, "DD-r²SCAN": 6.4, "HISS": 8.1, "r²SCAN": 2.4}}], "electron_capture": {"reaction": "Cd_Si(-1) + e⁻ → Cd_Si(-2)", "centre": "repulsive", "energy_released_eV": {"HSE06": 0.54, "DD-r²SCAN": 0.55, "HISS": 0.65, "r²SCAN": 0.35}, "barrier_rests_on_an_extended_curve_in": "HSE06, DD-r²SCAN and HISS", "barrier_on_the_curves_eV": {"HSE06": 0.23, "DD-r²SCAN": 0.28, "HISS": 0.28, "r²SCAN": 0.25}, "Marcus's_barrier_eV": {"HSE06": 0.37, "DD-r²SCAN": 0.47, "HISS": 0.35, "r²SCAN": 0.5}, "emitted_light_eV": {"HSE06": 0.39, "DD-r²SCAN": 0.42, "HISS": 0.47, "r²SCAN": 0.3}, "its_width_at_0_K_eV": {"HSE06": 0.13, "DD-r²SCAN": 0.12, "HISS": 0.15, "r²SCAN": 0.08}, "absorbed_light_that_frees_the_carrier_eV": {"HSE06": 0.63, "DD-r²SCAN": 0.63, "HISS": 0.8}, "doubts_on_the_cross_section": "In HSE06 the capture releases over three times its relaxation energy, where one vibration gives far too little, and other routes usually take over.", "direct_multiphonon_cross_section_at_300_K_cm²": {"HSE06": 2.3e-20, "DD-r²SCAN": 5.9e-21, "HISS": 6.1e-21, "r²SCAN": 1.2e-20}, "its_range_among_the_hybrids_in_decades": 0.6, "in_HSE06": {"coupling_eV_per_u½Å": 0.003, "coupling_taken_at": "Cd_Si(-2)", "Sommerfeld_factor_at_300_K": 0.045, "coefficient_at_300_K_cm³_per_s": 4.7e-13, "cross_section_cm²": {"150 K": 1.5e-22, "450 K": 2.6e-19}, "its_activation_energy_near_300_K_eV": 0.17}}, "hole_capture": {"reaction": "Cd_Si(-2) + h⁺ → Cd_Si(-1)", "centre": "attractive", "energy_released_eV": {"HSE06": 0.55, "DD-r²SCAN": 0.55, "HISS": 0.7, "r²SCAN": 0.42}, "barrier_rests_on_an_extended_curve_in": "HSE06, HISS and r²SCAN", "barrier_on_the_curves_eV": {"DD-r²SCAN": "not found, as too few points count", "HISS": 0.74, "r²SCAN": 1.07}, "Marcus's_barrier_eV": {"HSE06": 0.4, "DD-r²SCAN": 0.47, "HISS": 0.43, "r²SCAN": 0.77}, "emitted_light_eV": {"HSE06": 0.46, "DD-r²SCAN": 0.47, "HISS": 0.55}, "its_width_at_0_K_eV": {"HSE06": 0.07, "DD-r²SCAN": 0.06, "HISS": 0.12}, "absorbed_light_that_frees_the_carrier_eV": {"HSE06": 0.7, "DD-r²SCAN": 0.68, "HISS": 0.88, "r²SCAN": 0.47}, "doubts_on_the_cross_section": "In HSE06 the capture releases over three times its relaxation energy, where one vibration gives far too little, and other routes usually take over. An attractive centre often captures much faster through its hydrogen-like states.", "direct_multiphonon_cross_section_at_300_K_cm²": {"HISS": 5.1e-20, "r²SCAN": 3.2e-21}, "its_range_among_the_hybrids_in_decades": 3.5}, "agreement_between_methods": {"the_level_lies": {"in the gap's upper half": "HSE06, HISS and r²SCAN", "in the gap's lower half": "DD-r²SCAN"}, "the_lower_barrier_on_the_curves_is": {"the electron's": "HSE06, HISS and r²SCAN"}, "the_electron's_capture_is": {"inverted": "HSE06, DD-r²SCAN, HISS and r²SCAN"}, "the_hole's_capture_is": {"inverted": "HSE06, DD-r²SCAN, HISS and r²SCAN"}, "range_of_λ_among_the_hybrids_as_percent_of_its_mean": 47}, "atoms_in_HSE06": {"orbital_that_takes_the_carrier": "By Löwdin's projections at x = 0.5 and one k-point, which can make like atoms differ, it has 35% on Ge4 (mostly p), and 13% on the half of the atoms that is furthest from the defect.", "bonds_and_near_distances_that_change_most_Å_from_-1_to_-2": ["Ge4–Cd1 2.649 → 2.515", "Si5–Ge6 2.407 → 2.383", "Si4–Ge7 2.407 → 2.383", "Si3–Ge5 2.407 → 2.383", "Ge2–Si1 2.386 → 2.364", "Ge3–Si2 2.386 → 2.365"], "columns": "atom | place at x = 0, in Å from the defect's middle | move to x = 1, in Å | moments at x = 0 and 1, in μB", "nearest_atoms": ["Cd1 | 0.00 0.00 0.00 | -0.03 -0.03 -0.03 | 0.12 0.00", "Ge1 | 1.41 1.41 -1.53 | 0.01 0.01 0.05 | 0.03 0.00", "Ge2 | -1.53 1.41 1.41 | 0.05 0.01 0.01 | 0.03 0.00", "Ge3 | 1.41 -1.53 1.41 | 0.01 0.05 0.01 | 0.03 0.00", "Ge4 | -1.53 -1.53 -1.53 | 0.05 0.05 0.05 | 0.28 0.00", "Si1 | -0.07 2.75 2.75 | 0.00 0.02 0.02 | 0.02 0.00", "Si2 | 2.75 -0.07 2.75 | 0.02 0.00 0.02 | 0.02 0.00", "Si3 | -2.81 -0.01 -2.81 | 0.00 -0.06 0.00 | 0.03 0.00", "Si4 | 0.00 -2.82 -2.81 | -0.06 0.00 0.00 | 0.03 0.00", "Si5 | -2.81 -2.82 0.00 | 0.00 0.00 -0.06 | 0.03 0.00", "Ge5 | -4.20 -1.41 -4.20 | -0.01 0.00 -0.01 | 0.03 0.00", "Ge6 | -4.20 -4.20 -1.40 | -0.01 -0.01 0.00 | 0.03 0.00", "Ge7 | -1.40 -4.20 -4.20 | 0.00 -0.01 -0.01 | 0.03 0.00"]}, "curves_in_HSE06": {"columns": "x | Q in u½Å | the cell's energy in eV above its own minimum, of Cd_Si(-1) | of Cd_Si(-2). Brackets mark a point that the curve leaves out, as one charge's electrons are changing their state there or before it, and a dash one that wasn't obtained.", "points": ["-5.16 | -9.09 | 2.571 | –", "-3.62 | -6.38 | 1.366 | (2.257)", "-2.29 | -4.04 | 0.583 | (1.314)", "-1.08 | -1.90 | 0.134 | 0.577", "0.00 | 0.00 | 0.000 | 0.145", "0.25 | 0.44 | 0.007 | 0.083", "0.50 | 0.88 | 0.030 | 0.038", "0.75 | 1.32 | 0.060 | 0.010", "1.00 | 1.76 | 0.094 | 0.000", "1.96 | 3.46 | (0.252) | 0.155", "2.86 | 5.05 | – | 0.631", "3.69 | 6.52 | – | 1.437", "4.50 | 7.93 | – | 2.647"]}, "host_crystal": {"primitive_cell_Å": ["2.7734 -2.7734 0.0000", "-2.7734 0.0000 -2.7734", "2.7734 2.7734 0.0000"], "supercell_matrix": [[3, 6, 3], [3, 0, 3], [3, 0, -3]], "nearest_image_Å": 16.6, "means_over_directions_in_HSE06": {"optical_permittivity": 12.37, "static_permittivity": 12.4}, "masses_of_one_band_and_valley_in_HSE06": {"electron": {"density_of_states": 0.33, "harmonic_mean": 0.26}, "hole": {"density_of_states": 0.46, "harmonic_mean": 0.16}}}, "notes_on_the_results": {"notes_with_values_in_HSE06_unless_they_name_another_method": ["In r²SCAN Cd_Si(-1) has a partly filled level, so its values are less sure."]}, "run_times": ["HSE06 relaxation and search for lower electronic states in our DFT code, 3 runs (216 atoms): 31 to 50 s each on one H100.", "HSE06 in our DFT code: both charges' relaxations, the points of both curves, and the searches for lower electronic states (216 atoms): 383 s on one H100.", "HSE06 relaxation of the perfect supercell, and band edges in the primitive cell, in our DFT code (216 atoms): 20 s on one H200.", "HSE06 electron–phonon couplings with the band edges in our DFT code (216 atoms): 312 s on one H100.", "DD-r²SCAN in our DFT code: both charges' relaxations, the points of both curves, and the searches for lower electronic states (216 atoms): 623 s on one H100.", "DD-r²SCAN relaxation of the perfect supercell, and band edges in the primitive cell, in our DFT code (216 atoms): 28 s on one H200.", "HISS in our DFT code: both charges' relaxations, the points of both curves, and the searches for lower electronic states (216 atoms): 445 s on one H100.", "HISS relaxation of the perfect supercell, and band edges in the primitive cell, in our DFT code (216 atoms): 24 s on one H200.", "r²SCAN in our DFT code: both charges' relaxations, the points of both curves, and the searches for lower electronic states (216 atoms): 2,763 s on 32 vCPUs (AMD EPYC).", "r²SCAN relaxation of the perfect supercell, and band edges in the primitive cell, in our DFT code (216 atoms): 45 s on 32 vCPUs (AMD EPYC)."]}